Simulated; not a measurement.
{"formula": "RhSe2", "space_group": "Pnnm", "property": "relaxed structure and formation energy", "method": {"name": "r²SCAN", "program": "dft", "known_error": "On compounds other than oxides and halides in our tests, it missed measured formation enthalpies by 0.06 eV per atom and volumes by 1.6% on average. Its competing phases and elements may have used any of our builds. Put on one zero, their energies agreed within 0.13 meV per atom in nine of ten, but about one magnetic run in fifty ended in another state."}, "notes": ["A learned potential took the relaxation's first steps, and DFT finished it. No distortion of lower symmetry was looked for, except any that an order of spins or orbitals brings, so the crystal may be unstable against one.", "The hull is built from a list of measured and predicted phases of these elements, in the same method. Most of those were relaxed by a learned potential and then loosely by DFT, which in a few left the potential's cell as it was.", "In our tests the cohesive energies of 22 transition metals missed by 0.4 eV per atom on average, and a compound carries its elements' errors in proportion.", "The states at the Fermi level are averaged over about 0.1 eV.", "The formation energy is relative to fcc Rh and trigonal Se."], "structure": {"cell": {"a": 5.047, "b": 6.004, "c": 3.818}, "sites": [["Rh", "2a", 0, 0, 0], ["Se", "4g", 0.2131, 0.3746, 0]], "relaxed_in": "r²SCAN", "before_relaxation": {"source": "a guess, made by putting other elements into another crystal's structure, and relaxing or resizing it with learned potentials", "space_group": "Pnnm", "cell": {"a": 5.06, "b": 5.979, "c": 3.82}, "sites": [["Rh", "2a", 0, 0, 0], ["Se", "4g", 0.2159, 0.374, 0]]}}, "values": {"formation_energy_eV_per_atom": -0.451, "energy_above_hull_meV_per_atom": 66, "cohesive_energy_eV_per_atom": 3.95, "band_gap_eV": 0.0, "states_at_fermi_level_per_eV_per_atom": 0.79, "unenhanced_sommerfeld_coefficient_mJ_per_K2_per_mol_of_atoms": 1.86, "density_g_per_cm3": 7.49, "volume_Å3_per_atom": 19.28, "magnetic_order": "none", "dimensions_of_bonding": 3, "is_polar": false, "nearest_neighbours_Å": {"Rh–Se": 2.49}, "neighbours": {"Rh": "6 Se (2 at 2.49 and 4 at 2.51 Å) [RhSe₆ octahedron, angles 81 to 99°]", "Se": "3 Rh (1 at 2.49 and 2 at 2.51 Å) and 1 Se at 2.63 Å"}, "shortest_distances_of_other_pairs_Å": {"Rh–Rh": 3.82}, "lowest_mixture_of_other_formulas": [{"formula": "Rh3Se8", "space_group": "R-3", "share_of_atoms": 0.524, "formation_energy_eV_per_atom": -0.457, "structure_is_from": "the Materials Project"}, {"formula": "Rh2Se3", "space_group": "Pbcn", "share_of_atoms": 0.476, "formation_energy_eV_per_atom": -0.512, "structure_is_from": "the Materials Project"}], "energy_above_that_mixture_meV_per_atom": 32}, "measured": ["Measured on RhSe2 (pyrite, Pa-3): density 8.012 g/cm³ (powder, X-ray density).", "Measured on RhSe2 (pyrite, Pa-3): density 8.03 g/cm³ (powder, experimental density).", "Measured on RhSe2 (phase not stated): optical gap 0.6 eV (300 K, direct).", "Measured on RhSe2 (phase not stated): optical gap 0.6 eV (298 K).", "Measured on RhSe2 (IrSe2 structure, Pnma): optical gap 0.6 eV (polycrystal, n-type).", "Measured on RhSe2 (Pa-3): volume 17.84 Å³/atom (diffraction)."], "notes_on_the_results": {"notes": ["Through its 6 Se, Rh shares edges with 2 Rh, and corners with 8 Rh (Rh–Se–Rh 121°).", "The crystal lies 66 meV per atom above another structure of this formula, one from the Materials Project in space group Pnma. That structure has a formation energy of −0.517 eV per atom and 19.7 Å³ per atom, and is listed with 24 atoms in its primitive cell. On its own mesh of k-points, that structure's gap is zero in r²SCAN. The Materials Project or the COD lists a sample in that space group.", "The relaxed crystal is itself among the listed phases, one built by analogy with a form of CoSe₂.", "No lower state came from starting with parallel or opposed spins. The first, coarse run had moments, which died in the relaxation."]}, "run_times": {"relaxation_and_ground_state": ["The learned potential PET-MAD, first guess at the structure, which DFT may not use (6 atoms): 14 s on 4 vCPUs (AMD EPYC).", "r²SCAN single point, 12 runs: from 8 s (6 atoms, 280 k-points, light settings) to 30 s (12 atoms, 150 k-points, spin-polarised, light settings) on 4 vCPUs (Intel Xeon), summing to 2.9 min.", "r²SCAN single point, 3 runs (12 atoms, spin-polarised, light settings): from 10 s (150 k-points) to 16 s (189 k-points) on 16 vCPUs (Intel Xeon), summing to 38 s.", "r²SCAN relaxation, 2 runs (6 atoms, 320 k-points, spin-polarised, 4 steps): 11 to 16 s each on 16 vCPUs.", "r²SCAN single point with band energies (6 atoms, 400 k-points, bands at 315 k-points): 10 s on 16 vCPUs (Intel Xeon).", "Together these used 33 vCPU-minutes."]}}